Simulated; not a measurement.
{"formula": "CaY3Ir8", "space_group": "R3m", "property": "plasma frequency and Fermi velocity", "method": {"name": "r²SCAN", "program": "The DFT code and BoltzTraP2 26.3.1", "known_error": "In our tests on 28 metals, its plasma frequencies missed the measured ones by 13% in the median and were mostly too high, most of all in the magnets Fe and FeSn, at 1.7 and 2.6 times the measured."}, "notes": ["BoltzTraP2 interpolated the bands from 728 irreducible k-points. The sums over the Fermi surface are at 300 K, without spin–orbit coupling. The plasma frequency is Drude's, unscreened. All electrons are taken to have one mean free path λ, which isn't calculated. Correlations that make electrons heavier are left out."], "structure": {"cell": {"a": 5.328, "c": 26.112}, "sites": [["Ca", "3a", 0, 0, 0], ["Y", "3a", 0, 0, 0.1237], ["Y", "3a", 0, 0, 0.5009], ["Y", "3a", 0, 0, 0.6272], ["Ir", "3a", 0, 0, 0.3131], ["Ir", "3a", 0, 0, 0.8129], ["Ir", "9b", 0.1661, 0.8339, 0.3968], ["Ir", "9b", 0.1671, 0.8329, 0.8958]], "relaxed_in": "r²SCAN", "starting_structure": "a calculated one from the Alexandria database"}, "values": {"plasma_frequency_eV": 2.99, "rms_fermi_velocity_1e5_m_per_s": 2.93, "resistivity_times_mean_free_path_1e-16_ohm_m2": 17.2, "lowest_plasma_frequency_eV": 2.92, "highest_plasma_frequency_eV": 3.03, "resistivity_times_mean_free_path_along_best_axis_1e-16_ohm_m2": 16.7, "resistivity_times_mean_free_path_along_worst_axis_1e-16_ohm_m2": 18.1}, "ground_state": {"method": "r²SCAN", "program": "dft", "energy_above_hull_meV_per_atom": 0, "magnetic_order": "none"}, "notes_on_the_results": {"notes": ["The plasma frequency is 3.03 eV in the ab plane and 2.92 along c, with a root mean square of 2.99. On their own k-mesh, these sums have 0.71 states per eV and atom at the Fermi level.", "The resistivity times λ is 16.7 × 10⁻¹⁶ Ω m² in the ab plane and 18.1 along c, with a harmonic mean of 17.2."]}, "run_times": {"this_property": ["r²SCAN single point with band energies (12 atoms, 242 k-points, bands at 48 k-points): 30 s on 4 vCPUs (AMD EPYC).", "r²SCAN single point with band energies, 6 runs (12 atoms, 242 k-points): from 21 s (bands at 132 k-points) to 58 s (bands at 728 k-points) on 16 vCPUs (AMD EPYC), summing to 3.8 min.", "BoltzTraP2, band interpolation and Boltzmann transport, 4 runs (12 atoms, 7 bands): from 3 s (132 irreducible k-points) to 6 s (728 irreducible k-points) on 4 vCPUs (AMD EPYC), summing to 17 s.", "Together these used 64 vCPU-minutes."]}}